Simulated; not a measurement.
{"formula": "YAlO3", "space_group": "Pnma", "property": "the electronic and static permittivities, Born charges and optical vibrations at Γ", "method": {"name": "the dielectric response, starting from the crystal as relaxed in HSEsol", "program": "our DFT code", "run_in": "HSEsol", "as_run": ["Our DFT code calculated the response to a field and the vibrations at Γ by perturbation theory in HSEsol, for the relaxed crystal. The force constants come from a coarser k-mesh than usual, and are corrected by the change that r²SCAN shows between the two."], "by_quantity": ["birefringence: HSEsol, of the electrons alone, at long wavelengths; in size", "refractive index: HSEsol, of the electrons alone, at long wavelengths"], "in_general": "Perturbation theory gives the electronic permittivity and, except in most magnets, the Born charges. Where it can't take the ground state's functional, another stands in. Harmonic vibrations give the ions' part. Against measurements, r²SCAN's electronic permittivity was typically 5% off (HSE06's 2%), at worst 31% high or 66% low, and the top frequency 3%. Across 120 crystals, r²SCAN's static permittivity was typically 4% off below 20, and 21% above. Our DFT code gives the electrons' response and force constants. A repeat uses VASP. Our own scripts take slopes where runs give only forces or Berry phases, impose symmetry and sum rules, find the modes, and apply Gonze and Lee's formulas."}, "notes": ["Our DFT code calculated the response to a field and the vibrations at Γ by perturbation theory in HSEsol, for the relaxed crystal. The force constants come from a coarser k-mesh than usual, and are corrected by the change that r²SCAN shows between the two."], "values": {"electronic_permittivity": 3.73, "static_permittivity": 15.8, "refractive_index": 1.931, "birefringence": 0.026, "lowest_optical_vibration_at_Γ_in_cm⁻¹": 133, "highest_vibration_at_Γ_without_the_longitudinal_shift_in_cm⁻¹": 753, "highest_vibration_at_Γ_with_the_longitudinal_shift_in_cm⁻¹": 788}, "structure": {"cell": {"a": 5.291, "b": 7.31, "c": 5.132}, "sites": [["Y", "4c", 0.0549, 0.25, 0.4872], ["Al", "4a", 0, 0, 0], ["O", "4c", 0.4774, 0.25, 0.5852], ["O", "8d", 0.2057, 0.5449, 0.7053]], "relaxed_in": "HSEsol", "starting_structure": "a calculated one from the Materials Project"}, "notes_on_the_results": {"notes": ["Electronic permittivity ε∞, with the ions held: 3.74 along a, 3.67 along b and 3.77 along c, with a mean of 3.73. Well below the gap and above the vibrations, the mean gives a refractive index of 1.931, and the birefringence is 0.026.", "Born charges in e, as means over directions: Y +3.84, Al +2.96, O1 −2.27 (principal values −2.52, −2.33 and −1.97), O2 −2.26.", "Static permittivity, with the ions free and the cell held: 15.1 along a, 15.7 along b and 16.5 along c, with a mean of 15.8. Of the 12.0 that the ions add to the mean, 2.55 comes from the vibration at 230 cm⁻¹ (kinetic energy 53% O, 36% Y and 10% Al), 2.54 from that at 242 cm⁻¹ (45% O, 41% Y and 14% Al) and 1.93 from that at 264 cm⁻¹ (46% Y, 38% O and 16% Al). The lowest vibration that adds 0.1 or more is at 169 cm⁻¹ (83% Y and 12% Al), and adds 0.19. The polar vibrations' mean frequency, weighted by what each adds and taken over inverse squares, is 280 cm⁻¹.", "Optical vibrations at Γ, without the longitudinal shift, run from 133 to 753 cm⁻¹, and number 57. The lowest one's kinetic energy is 88% Y, and the highest one's 100% O. With the field that a long polar wave brings, the highest frequency in any direction is 788 cm⁻¹, and that vibration's kinetic energy is 63% O and 34% Al."]}, "run_times": {"this_calculation": ["Our DFT code, HSEsol DFPT Γ-point phonons with their ground state (20 atoms, 24 k-points): 9.2 min on 16 vCPUs (AMD EPYC).", "Our DFT code, r²SCAN DFPT Γ-point phonons with their ground state, 2 runs (20 atoms): 15 s (54 k-points) and 40 s (24 k-points) on 16 vCPUs.", "Our DFT code, HSEsol single point (20 atoms, 18 k-points): 15 s on 16 vCPUs (Intel Xeon).", "Our DFT code, HSEsol DFPT permittivity and Born charges with their ground state (20 atoms, 18 k-points): 2.3 min on 16 vCPUs (Intel Xeon).", "Together these used 3.4 vCPU-hours."]}}